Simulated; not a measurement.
{"formula": "Y6CoIr", "space_group": "Pmc2_1", "property": "orbital make-up of the electronic states", "method": {"name": "r²SCAN, with Löwdin's projections of the states", "program": "our DFT code", "known_error": "In our tests on 61 crystals, our DFT code and VASP agreed within 0.05 eV on a centre and 1 point on a share nine times in ten, but another choice of orbitals often changes a share by 10 to 60% of itself, and typically moves a centre by 0.1 eV, or by 0.3 for an early metal's d and 0.7 for a metal's p."}, "notes": ["Our DFT code projects the states on free atoms' orbitals, made orthogonal by Löwdin's method, and our own script averages over energy, so counts and shares are approximate.", "A shell's centre is the mean energy of the middle 80% of its filled states, over all its element's atoms, and its marks are the means around their 10% and 90% points. Its count includes its share of the bonds, so a formally empty shell has one too.", "Energies are from the Fermi level, and states are counted down to −12 eV, or −17 for Y 4d. A shell may have gaps between its marks, so its centre is a mean and needn't be a level. Weight in a distant band can pull a mark far out, and the centre too.", "Densities of states are of both spins, and are converged to about 5%, except beside narrow peaks and in dips. Those at the Fermi level are averaged over about 0.1 eV, so beside a steep edge they take in its tail.", "The rest of the states lies in shells that aren't named, such as most elements' outer s, or in no orbital, as between the atoms. Most metals' empty p shells aren't projected on, so their neighbours' counts and shares take in part of that weight.", "The d shell of Y is wide enough to take in part of the neighbours' states, so its weight in the filled states and at the Fermi level can be too high.", "These states are calculated without spin–orbit coupling, which would split Ir 5d.", "The remaining notes are on the crystal's structure and ground state.", "r²SCAN puts the magnetic metals Cr, Fe and Co too low in energy beside many of their compounds, so one that has been made can seem unstable, most of all where that element is among its competing phases.", "r²SCAN can give a metal moments that are too large, or that the real one lacks, and can choose the wrong order."], "structure": {"cell": {"a": 9.387, "b": 6.409, "c": 7.141}, "sites": [["Y", "2a", 0, 0.1162, 0], ["Y", "2b", 0.5, 0.3843, 0.0825], ["Y", "4c", 0.1819, 0.4274, 0.3704], ["Y", "4c", 0.3144, 0.0712, 0.7177], ["Co", "2a", 0, 0.2899, 0.6573], ["Ir", "2b", 0.5, 0.2086, 0.4293]], "relaxed_in": "r²SCAN", "starting_structure": "a guess, made by putting other elements into another crystal's structure, and relaxing or resizing it with learned potentials"}, "values": {"filled_shells": {"Y 4d": {"electrons_per_atom": 2.0, "centre_eV": -1.51, "lower_mark_eV": -3.2, "upper_mark_eV": -0.2}, "Co 3d": {"electrons_per_atom": 7.9, "centre_eV": -1.72, "lower_mark_eV": -2.4, "upper_mark_eV": -0.8}, "Ir 5d": {"electrons_per_atom": 8.1, "centre_eV": -2.85, "lower_mark_eV": -3.3, "upper_mark_eV": -2.0}}, "states_at_the_fermi_level_per_eV_per_atom": 0.96, "mean_states_per_eV_per_atom_in_ranges_from_the_fermi_level": {"−1.5 to 0 eV": 0.99, "−0.3 to 0 eV": 0.94, "0 to 0.3 eV": 1.0, "0 to 1.5 eV": 1.19}, "shares_at_the_fermi_level_percent": {"Y 4d": 75, "Co 3d": 7, "Ir 5d": 3, "the rest": 15}, "states_at_the_fermi_level_per_eV_per_atom_of_its_element": {"Y 4d": 0.97, "Co 3d": 0.57, "Ir 5d": 0.22}}, "ground_state": {"method": "r²SCAN", "program": "our DFT code", "energy_above_hull_meV_per_atom": 18, "magnetic_order": "antiferromagnetic"}, "notes_on_the_results": {"notes": ["Within 1.5 eV of the Fermi level the density of states, per eV and atom and averaged over about 0.1 eV, is highest (1.56) at +1.40 eV. Within 1.5 eV of the Fermi level it is lowest (0.75) at −0.85 eV."]}, "run_times": {"this_property": ["Our DFT code, r²SCAN single point with density of states (16 atoms, 120 k-points, 630-point k-mesh for the density of states, spin-polarised): 6.9 min on 16 vCPUs (AMD EPYC)."]}}